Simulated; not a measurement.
{"formula": "C15H8F2O", "space_group": "Pmn2_1", "property": "relaxed structure and formation energy", "method": {"name": "r²SCAN+rVV10", "program": "dft", "known_error": "On molecular and organic crystals with hydrogen in our tests, none with a Hubbard U, it put 14 formation energies 0.1 eV per atom below their measured enthalpies, and made volumes 5% too small, on average. Its competing phases and elements may have used any of our builds. Put on one zero, their energies agreed within 0.13 meV per atom in nine of ten, but about one magnetic run in fifty ended in another state."}, "notes": ["A learned potential took the relaxation's first steps, and DFT finished it. No distortion of lower symmetry was looked for, except any that an order of spins or orbitals brings, so the crystal may be unstable against one.", "The hull is built from a list of measured and predicted phases of these elements, in the same method. Most of those were relaxed by a learned potential and then loosely by DFT, which in a few left the potential's cell as it was.", "The formation energy leaves out zero-point energy, which matters with so much hydrogen.", "The cohesive energy is relative to free atoms, and not to free molecules.", "An organic compound can lie far above the hull and still keep, since its bonds change only over high barriers.", "The groups are judged by their atoms' distances, and leave out bonds to metals.", "A label such as C1 counts that element's sites, in the structure's order.", "The formation energy is relative to graphite, H₂ molecules, O₂ molecules and F₂ molecules.", "Our list of phases has no other structure of this formula, so none was compared.", "In a crystal of molecules, the gap in r²SCAN+rVV10 was typically 35 to 45% narrower than by G₀W₀ in our tests."], "values": {"formation_energy_eV_per_atom": -0.116, "energy_above_hull_meV_per_atom": 326, "cohesive_energy_eV_per_atom": 5.46, "band_gap_eV": 2.73, "gap_is_direct": false, "least_direct_gap_eV": 2.82, "density_g_per_cm3": 1.47, "volume_Å3_per_atom": 10.54, "magnetic_order": "none", "covalent_groups_of_non_metals_per_formula_unit": {"C15H8F2O": 1}, "dimensions_of_bonding": 0, "is_polar": true, "nearest_neighbours_Å": {"C–H": 1.08, "C–O": 1.22, "C–F": 1.35, "C–C": 1.37}, "neighbours": {"C1": "1 O at 1.22 Å and 2 C at 1.41 Å", "C2 and C3": "3 C at 1.37 to 1.43 Å", "C4, C5, C6 and C8": "1 H at 1.08 Å and 2 C at 1.38 to 1.40 Å (C–C–C 118 to 121°)", "C7": "1 F at 1.35 Å and 2 C at 1.38 Å", "H1, H2, H3 and H4": "1 C at 1.08 Å", "O": "1 C at 1.22 Å", "F": "1 C at 1.35 Å"}, "lowest_mixture_of_other_formulas": [{"formula": "C", "share_of_atoms": 0.538}, {"formula": "(H3O)(HF)F", "space_group": "P2_1/c", "share_of_atoms": 0.269, "formation_energy_eV_per_atom": -1.46, "structure_is_from": "the Materials Project"}, {"formula": "CH4", "space_group": "I-43m", "share_of_atoms": 0.192, "formation_energy_eV_per_atom": -0.258, "structure_is_from": "the Materials Project"}], "energy_above_that_mixture_meV_per_atom": 326}, "structure": {"cell": {"a": 24.666, "b": 3.718, "c": 5.974}, "sites": [["C", "2a", 0, 0.1374, 0], ["C", "4b", 0.0278, 0.9868, 0.1842], ["C", "4b", 0.0781, 0.8879, 0.2871], ["C", "4b", 0.0807, 0.7297, 0.4997], ["C", "4b", 0.1262, 0.9531, 0.168], ["C", "4b", 0.1305, 0.6371, 0.5904], ["C", "4b", 0.1769, 0.7031, 0.4668], ["C", "4b", 0.1761, 0.8604, 0.2567], ["H", "4b", 0.0443, 0.6752, 0.5944], ["H", "4b", 0.1236, 0.0764, 0.0041], ["H", "4b", 0.1335, 0.5123, 0.7536], ["H", "4b", 0.2136, 0.9076, 0.1675], ["O", "2a", 0, 0.2857, 0.817], ["F", "4b", 0.2251, 0.6077, 0.5549]], "relaxed_in": "r²SCAN+rVV10", "before_relaxation": {"source": "a measured one from the Crystallography Open Database", "space_group": "Pmn2_1", "cell": {"a": 24.758, "b": 3.798, "c": 6.063}, "sites": [["C", "2a", 0, 0.1418, 0], ["C", "4b", 0.0277, 0.9872, 0.18], ["C", "4b", 0.0781, 0.8869, 0.2836], ["C", "4b", 0.0799, 0.728, 0.4921], ["C", "4b", 0.1264, 0.953, 0.1697], ["C", "4b", 0.1293, 0.6357, 0.5847], ["C", "4b", 0.1757, 0.7046, 0.4663], ["C", "4b", 0.1758, 0.861, 0.2606], ["H", "4b", 0.0474, 0.6833, 0.5702], ["H", "4b", 0.1253, 0.0621, 0.0288], ["H", "4b", 0.1311, 0.528, 0.7259], ["H", "4b", 0.2086, 0.904, 0.1841], ["O", "2a", 0, 0.2939, 0.8212], ["F", "4b", 0.2239, 0.6118, 0.5572]]}}, "measured": ["Measured at 100 K: a = 24.758 Å, b = 3.798 Å and c = 6.063 Å (Chotima et al., Dalton transactions, 2011; COD 7015804). The relaxed volume is 3.9% smaller. In the measured cell, the relaxed fractional coordinates put every atom but H within 0.05 Å of its measured place, and every H within 0.19 Å. A measured place of H is often rough, above all where it was found with X-rays, which hardly see H and put it too near the atom that it is bonded to."], "notes_on_the_results": {"notes": ["The strongest bonds, judged by their lengths, form separate C₁₅H₈OF₂ groups, and the shortest contact between those is H–H at 2.22 Å. Between atoms other than H it is C–O at 3.21 Å.", "No moments survive from a start with parallel spins.", "The band gap is indirect, from the zone-boundary point k = (0.5, 0, 0.5) to the zone-boundary point k = (0.5, 0.5, 0.5). The least direct gap lies at the zone-boundary point k = (0.5, 0.5, 0.5). Here k is in the reciprocal axes of the conventional cell."]}, "run_times": {"relaxation_and_ground_state": ["The learned potential PET-MAD, first guess at the structure, which DFT may not use (52 atoms): 22 s on 4 vCPUs (Intel Xeon).", "r²SCAN+rVV10 single point (52 atoms, 20 k-points, spin-polarised): 17 s on 16 vCPUs (AMD EPYC).", "r²SCAN+rVV10 relaxation, 2 runs (52 atoms): 22 s (80 k-points, 2 steps) and 36 s (20 k-points, 13 steps) on 16 vCPUs (AMD EPYC).", "r²SCAN+rVV10 single point with band energies, 2 runs (52 atoms, 20 k-points): 19 s (bands at 33 k-points) and 30 s (bands at 52 k-points) on 16 vCPUs (AMD EPYC).", "Together these used 35 vCPU-minutes."]}}